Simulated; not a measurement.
{"formula": "ScRuPdGa", "space_group": "F-43m", "property": "Bader charges", "method": {"name": "r²SCAN, with Bader's analysis of the density", "program": "our DFT code", "known_error": "In our tests on over 100 crystals, our DFT code's and VASP's mean charges of an element differed by 0.01 e in the median, and by about 0.3 e at most, in perchlorates, where our DFT code's match a calculation with all the electrons."}, "notes": ["A Bader charge is not an oxidation state: in a salt it's usually smaller, and in an alloy it also counts how the atoms share the space.", "Our own script averages the atoms' charges, and gives any maximum of the density on a bond between two like atoms of a non-metal or metalloid to those atoms.", "Electrons between the atoms, as in an electride, count as an atom's unless the density has a maximum there."], "values": {"mean_charges_e": {"Sc": 1.55, "Ru": -0.9, "Pd": -0.9, "Ga": 0.26}, "mean_basin_volumes_Å3": {"Sc": 9.5, "Ru": 19.2, "Pd": 18.5, "Ga": 13.3}}, "structure": {"cell": {"a": 6.231}, "sites": [["Sc", "4a", 0, 0, 0], ["Ru", "4c", 0.25, 0.25, 0.25], ["Pd", "4d", 0.75, 0.75, 0.75], ["Ga", "4b", 0.5, 0.5, 0.5]], "relaxed_in": "r²SCAN", "starting_structure": "a calculated one from the Open Quantum Materials Database"}, "ground_state": {"method": "r²SCAN", "program": "our DFT code", "energy_above_hull_meV_per_atom": 0, "magnetic_order": "none"}, "run_times": {"this_property": ["Our DFT code, r²SCAN single point with Bader charges (4 atoms, 15×15×15 k-mesh): 21 s on 4 vCPUs (AMD EPYC)."]}}